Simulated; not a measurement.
{"formula": "Hf3Cu4Si2", "space_group": "P-62m", "property": "Raman spectrum", "method": {"name": "harmonic modes at Γ, from force constants by perturbation theory in r²SCAN", "program": "The DFT code, with our own scripts for the modes and their symmetries", "known_error": "In our tests on 8 metals, half of 23 measured Raman lines were met within 2.1%, but three were 13 to 15% off."}, "notes": ["Only a few kinds of bond are examined in naming a mode's motion, so it may also stretch others.", "The lines' areas aren't calculated.", "The k-points can move a metal's low modes far: in our tests a denser mesh raised one by half in one metal, and made a large imaginary one real in another.", "The values leave out spin–orbit coupling."], "caution": "Some of these results are doubtful; see the notes after them.", "structure": {"cell": {"a": 6.264, "c": 3.958}, "sites": [["Hf", "3f", 0.4129, 0, 0], ["Cu", "1a", 0, 0, 0], ["Cu", "3g", 0.7533, 0, 0.5], ["Si", "2d", "1/3", "2/3", 0.5]], "relaxed_in": "r²SCAN", "starting_structure": "a calculated one from the Materials Project"}, "values": {"lines_allowed_by_symmetry": 10, "strongest_line_cm-1": null, "strongest_line_percent_of_area": null, "strongest_line_efficiency_1e-9_per_cm_per_sr": null, "total_efficiency_1e-9_per_cm_per_sr": null, "lines": [{"frequency_cm-1": 114, "symmetry": "A1′", "kinetic_energy_and_motion": "Hf 99%"}, {"frequency_cm-1": 117, "symmetry": "E′", "kinetic_energy_and_motion": "Hf 87%"}, {"frequency_cm-1": 129, "symmetry": "E″", "kinetic_energy_and_motion": "Hf 84%, Cu 16%"}, {"frequency_cm-1": 149, "symmetry": "E′", "kinetic_energy_and_motion": "Cu 80%"}, {"frequency_cm-1": 151, "symmetry": "E″", "kinetic_energy_and_motion": "Cu 84%, Hf 16%"}, {"frequency_cm-1": 164, "symmetry": "E′", "kinetic_energy_and_motion": "Cu 76%, Hf 19%"}, {"frequency_cm-1": 204, "symmetry": "A1′", "kinetic_energy_and_motion": "Cu 99%"}, {"frequency_cm-1": 217, "symmetry": "E′", "kinetic_energy_and_motion": "Cu 87%"}, {"frequency_cm-1": 337, "symmetry": "E′", "kinetic_energy_and_motion": "Si 89%; stretches Cu–Si"}, {"frequency_cm-1": 352, "symmetry": "E′", "kinetic_energy_and_motion": "Si 91%; stretches Cu–Si"}], "optical_modes_by_where_symmetry_allows_them": {"Raman": "2A1′ + 2E″", "infrared": "3A2″", "Raman and infrared": "6E′", "neither Raman nor infrared": "A1″ + 2A2′"}}, "ground_state": {"method": "r²SCAN", "program": "dft", "energy_above_hull_meV_per_atom": 0, "magnetic_order": "none"}, "notes_on_the_results": {"notes": ["In r²SCAN the crystal has no gap, so any laser would be in resonance.", "A separate calculation of its harmonic spectrum, by frozen waves, found no imaginary mode at its own wavevectors."]}, "run_times": {"this_property": ["r²SCAN DFPT Γ-point phonons with their ground state (9 atoms, 832 k-points): 21 min on 16 vCPUs (AMD EPYC)."]}}